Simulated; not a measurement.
{"formula": "Cd2SnSiAs4", "space_group": "I-4", "property": "point defect", "of": {"defect": "Sn on Cd's site", "site": ["Cd", "2a", 0, 0, 0]}, "method": {"name": "r²SCAN+rVV10 supercell at one k-point, searched from several starting structures in PBEsol, corrected for its size, and set against HSE06's band edges", "program": "VASP 6.6.1, with our DFT code for the band edges and the permittivity, and pydefect 0.10.1 for the correction", "known_error": "This sort of defect wasn't checked systematically, but donors' levels deeper than 0.1 eV were 0.4 eV from measured ones on average, and anion vacancies' 0.6 eV; formation energies were 0.5 eV off for Schottky and Frenkel pairs, nearly all in halides, and a like calculation of neutral oxygen vacancies was 0.8 eV off."}, "notes": ["Charges from +2 to −4 were calculated, in a supercell of 48 atoms whose images lie 11.1 Å apart. There, at one mean-value k-point, away from Γ, VASP relaxed 25 defect structures with PBEsol, and then, with r²SCAN+rVV10, the best at each charge that the defect held. A relaxation stops, often at its first step in the second functional, once it is predicted to gain under 4 meV more in the first or 8 meV in the second, and that gain is counted. One that runs out of steps may have up to 50 meV left. The size correction (after Kumagai and Oba) uses a static permittivity of 15.1 to 15.3 by axis. Of two sites it is on the one that is lowest at a charge of +2, by 0.11 eV in PBEsol. Its other charges were started only there, and on another site its levels may differ."], "caution": "Some of these results are doubtful; see the notes after them.", "structure": {"cell": {"a": 6, "c": 11.447}, "sites": [["Cd", "2a", 0, 0, 0], ["Cd", "2c", 0, 0.5, 0.25], ["Sn", "2b", 0, 0, 0.5], ["Si", "2d", 0, 0.5, 0.75], ["As", "8g", 0.2279, 0.2697, 0.6333]], "relaxed_in": "r²SCAN+rVV10", "starting_structure": "a calculated one, made by putting other elements into a structure from the Materials Project or the Crystallography Open Database and relaxing it with the learned potential PET-OMat"}, "values": {"host_band_gap_eV": 0.91, "stable_charges": [2, 1, 0], "transition_levels": [{"charges": "+2/+1", "above_valence_band_eV": 0.9, "below_conduction_band_eV": 0.02, "kind": "shallow donor"}, {"charges": "+1/0", "above_valence_band_eV": 0.91, "below_conduction_band_eV": 0.0, "kind": "shallow donor"}], "formation_energy_with_fermi_level_at_valence_band_top_eV": {"+2": -0.49, "+1": 0.41, "0": 1.31}, "formation_energy_with_fermi_level_in_mid_gap_eV": 0.42, "growth_for_these_energies": {"favours_the_defect": "most", "chemical_potentials_from_elements_at_0_K_eV": {"Sn": 0.0, "Cd": -0.33}, "in_equilibrium_with": ["solid CdSnAs₂ from the Materials Project", "solid SiAs (structure by analogy)"]}, "opposite_growth": {"chemical_potentials_from_elements_at_0_K_eV": {"Sn": -0.31, "Cd": -0.17}, "in_equilibrium_with": ["solid CdSiAs₂ from the Materials Project", "solid CdAs from the Materials Project"], "adds_to_formation_energy_eV": 0.47}}, "ground_state": {"method": "r²SCAN+rVV10", "program": "our DFT code", "energy_above_hull_meV_per_atom": 2, "magnetic_order": "none"}, "notes_on_the_results": {"notes": ["Aligned by the mean electrostatic potential, HSE06's valence-band top lies 0.16 eV below r²SCAN+rVV10's, and its conduction-band bottom 0.18 eV above r²SCAN+rVV10's, whose gap is 0.57 eV with the supercell's settings. These values leave out spin–orbit coupling, which narrows the ground state's gap by 0.07 eV. Unless it is said below, a deep level stays put while those edges move, so its depth changes by that edge's shift.", "The level (+2/+1) is shallow: no deeper state of its electron was found by a search that began in PBEsol, and a hydrogen-like model with a calculated band mass of 0.073 free-electron masses binds it by roughly 0.017 eV. The level (+1/0) is shallow: no deeper state of its electron was found by a search that began in PBEsol, and a hydrogen-like model with a calculated band mass of 0.073 free-electron masses binds it by under 0.01 eV.", "At a charge of +2, it has 4 As at 2.64 Å, where Cd had 4 As at 2.63 Å.", "At a charge of 0 it or the atoms near it can rearrange, but the best such structure that was found misses being stable by 0.20 eV where it comes nearest: it has 3 As at 2.65 to 2.68 Å and 1 Cd at 3.12 Å, where Cd had 4 As at 2.63 Å (of which 1 As is now 3.54 Å away), and lies 1.3 Å off the site.", "These energies put the crystal 2 meV per atom above its competing phases of other formulas, which is within the functional's error, so it is taken as level with them, which narrows the chemical potentials' range or fixes them.", "At a charge of −2 and −4 at least one starting structure didn't settle, or rearranged the whole cell, and is left out.", "With the Fermi level at the valence-band top, the formation energy is 3.09 eV at a charge of −1, 4.36 eV at −2, 6.46 eV at −3 and 8.07 eV at −4. By these runs those charges are never stable, and in a larger cell the defect may not keep them.", "With the Fermi level less than 0.24 eV above the valence-band top its energy is below zero, so it would form until it had pushed the Fermi level back.", "Places off the site weren't searched at a charge of +2, and so small an ion may lie lower at one. Only the nearest neighbours are listed, so longer bonds may be left out.", "The remaining notes are on the crystal's structure and ground state.", "At its size, the gap in r²SCAN+rVV10 is typically 20 to 40% too narrow, by our tests, and can be under half the real one."]}, "run_times": {"this_property": ["Our DFT code, r²SCAN single point, 2 runs (8 atoms): 10 s (4×4×4 k-mesh) and 17 s (200 k-points) on 4 vCPUs (AMD EPYC).", "Our DFT code, r²SCAN single point with band energies, 3 runs (8 atoms, 5×5×5 k-mesh): from 9 s (bands at 4 k-points) to 34 s (bands at 97 k-points) on 4 vCPUs (AMD EPYC), summing to 54 s.", "Our DFT code, HSE06 single point with band energies (8 atoms, 75 k-points, bands at 3 k-points): 76 s on 16 vCPUs (AMD EPYC).", "Our DFT code, r²SCAN DFPT Γ-point phonons, permittivity and Born charges with their ground state (8 atoms, 200 k-points, further k-points of its own for the field's response): 2.5 min on 16 vCPUs (AMD EPYC).", "pydefect, finite-size charge corrections, 28 runs: 2 to 4 s each on 4 vCPUs (AMD EPYC), summing to 64 s.", "Its runs, timed or not, include those on the perfect crystal, and any on an element, but not those behind its hull of competing phases."]}}